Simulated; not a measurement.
{"formula": "Ba3SrO4", "space_group": "Cmmm", "property": "refractive index and optical absorption", "method": {"name": "r²SCAN by independent particles, moved to HSE06's gap, without excitons, local fields, phonons or spin–orbit coupling", "program": "dft", "known_error": "In our tests on 54 crystals with direct gaps over 1.2 eV, it missed the refractive index measured below the gap by 3% on average, while Abbe numbers were about a quarter too high, and absorption near the edge was often only half the measured."}, "notes": ["The onsets share the error of HSE06's gap. In our tests on 150 semiconductors to which it gave 1 to 4 eV, HSE06 missed the measured gap by 0.3 eV on average, and was up to about 1 eV too narrow in ionic ones.", "Coordinates of k are in the reciprocal axes of the conventional cell.", "The remaining notes are on the crystal's structure and ground state.", "The gap in r²SCAN is typically 20 to 30% too narrow, by our tests."], "caution": "Some of these results are doubtful; see the notes after them.", "values": {"refractive_index_at_long_wavelengths": 1.9, "electronic_permittivity": 3.62, "refractive_index_at_589_nm": 1.95, "birefringence_at_long_wavelengths": 0.001, "birefringence_at_589_nm": 0.001, "abbe_number": 28, "onset_of_direct_absorption_at_1_per_μm_eV": 3.71, "onset_above_band_gap_eV": 0.32, "onset_of_direct_absorption_at_10_per_μm_eV": 4.91, "direct_absorption_at_589_nm_per_μm": 0, "efficiency_of_an_ideal_solar_cell_0.5_μm_thick_by_direct_absorption_percent": 0.7}, "structure": {"cell": {"a": 7.718, "b": 10.904, "c": 3.853}, "sites": [["Ba", "2a", 0, 0, 0], ["Ba", "4f", 0.25, 0.25, 0.5], ["Sr", "2b", 0.5, 0, 0], ["O", "4h", 0.2595, 0, 0.5], ["O", "4i", 0, 0.2559, 0]], "relaxed_in": "r²SCAN", "starting_structure": "a calculated one from the Alexandria database"}, "ground_state": {"method": "r²SCAN", "program": "dft", "energy_above_hull_meV_per_atom": 24, "magnetic_order": "none"}, "notes_on_the_results": {"notes": ["Every transition is moved up by 0.96 eV, which makes the least direct gap 3.39 eV, as in HSE06. That is also its band gap.", "The transition across r²SCAN's least direct gap, at the zone-boundary point k = (0, 1, 0.5), is weak: its Kane energy 2|p|²/m is 0.11 eV, as a mean over polarisations (0.00 along a, 0.32 along b and 0.00 along c). That is summed over the 2 transitions within about 0.03 eV of the lowest. No transition at that point up to 3.0 eV higher has a mean Kane energy of 1 eV.", "Direct absorption that is under 1 per μm, but can still matter in a thick piece, begins at the least direct gap of 3.39 eV.", "Some polarisation reaches 1 per μm at 3.56 eV, and at 3.73 eV all of them do, a spread of 0.17 eV. By axis, it is first reached at 3.71 eV along a, 3.56 eV along b and 3.73 eV along c.", "Up to 10 eV, the mean ε₂, smoothed, has a peak of 6.1 at 9.5 eV.", "Spin–orbit coupling, which is left out, narrows the band gap by 0.09 eV, and may move the onsets by as much."]}, "run_times": {"this_property": ["HSE06 single point with band energies (8 atoms, 54 k-points, bands at 1 k-point): 25 s on 16 vCPUs (AMD EPYC).", "r²SCAN single point with independent-particle optics, 2 runs (8 atoms, 120 k-points): 7 s (1 k-point for the optics, 34 empty bands) and 3.2 min (52 empty bands) on 4 vCPUs.", "Together these used 20 vCPU-minutes."]}}